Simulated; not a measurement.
{"material": "amorphous SiO₂/largely crystalline HfO₂ with an oxide layer of 50% Hg and 50% Yb", "family": "dipole layers between amorphous silica and largely crystalline hafnia", "design": {"dopant": "Yb", "codopant": "Hg", "share": 50}, "added_cations_1e14_per_cm2": {"Hg": 3.63, "Yb": 3.63}, "method": "Learned potentials made this structure. NEP89 quenched the two films, and PET-MAD relaxed them, and then, with every mass set to 25 u, melted the middle of the stack at 5000 K, held it at 3200 K for 4.5 ps, cooled it to 1400 K in 9 ps and then to 100 K, and relaxed it. r²SCAN in VASP at 420 eV (PAW, Γ point, dipole correction) then relaxed it for up to 12 steps, towards 0.12 eV/Å. Atoms tagged 0 stayed where the potentials put them, and those tagged 2 moved as one body. A threshold shift is the vacuum step of a blank, which is the same stack with a layer of HfO₂, less this stack's. The learned potential is poor for open 4f shells, so it melted Lu in place of Yb, and only the DFT relaxation tells the two apart. There Yb is trivalent, with its 4f electrons held in the core, so their levels are left out of the gap. Our DFT code has no PAW file of Eu, Gd or Yb with 4f in the core, so VASP calculated these cells. The undoped ones are our DFT code's.", "check_against_measurements": "This method missed its check: for six elements, differences between mean shifts were 0.32 V off, where 0.25 was allowed and predicting no change gives 0.44. That supports a large change's direction, and not its size. The other quantities are unchecked. No measured shift was compared for Hg. No measured shift was compared for Yb.", "limits": "There is no silicon channel, gate metal or fixed charge, and the layer was put at the interface by hand. The potentials have no explicit long-range electrostatics. PET-MAD's energies favour large dipoles more than r²SCAN's do, so it probably exaggerates differences between layers. The slab's free faces can set its gap. The melt's height is fixed by an assumed volume for each oxide, which the added thickness mostly repeats.", "note": "This is one small glass. Its step scatters from glass to glass by 0.6 to 1.2 V, depending on the layer, so only the mean of many is a prediction. A state's shares are of its weight inside VASP's PAW spheres, and another division would give other shares.", "zero_of_the_shifts": "The blank only adds HfO₂ to HfO₂, which should shift nothing, yet its vacuum step lies 0.26 ± 0.05 V from that of the stack with no layer, for an unknown cause. So the zero of these shifts is unsure by about that much, and those from the blank were mostly more negative than the measured ones.", "left_out_of_the_mean_because": "the gap was under 0.2 eV", "r2SCAN": {"vacuum_step_hafnia_less_silica_eV": -0.496, "slab_gap_eV": 0.038, "highest_filled_state_shares": {"O": 0.94, "Si": 0.0, "Hf": 0.06, "Yb": 0.0, "Hg": 0.0}, "lowest_empty_state_shares": {"O": 0.62, "Si": 0.0, "Hf": 0.04, "Yb": 0.02, "Hg": 0.31}, "threshold_shift_V": -0.734, "largest_force_left_eV_per_angstrom": 0.836, "dopants": {"Hg": {"effective_coordination_number": 3.65, "oxygen_bond_angstrom": 2.319, "share_of_its_oxygens_on_Si": 0.25, "share_of_its_oxygens_on_Hf": 0.69}, "Yb": {"effective_coordination_number": 4.92, "oxygen_bond_angstrom": 2.202, "share_of_its_oxygens_on_Si": 0.5, "share_of_its_oxygens_on_Hf": 0.5}}, "Si_O_Si_bridges": 41, "oxygens_on_one_Si": 14, "O_O_bonds": 0}, "structure_from_the_learned_potentials": {"cell_angstrom": [10.5, 10.5, 29.0], "elements": "O Si O O Si Si O O O O O Si O Si O Si O O Si O O O O Si Si O Si O Si O Si O O O Si Si O O Si O O O Si O Si O Si Si Si O O O Si Si O O O Si O O O O O O O Si O O O O O O O O O Hf Hf O O O O O O O O Hf O O O O O O O Hf O O O O O O Hf Hf O O O O Hf O Hf Hf O O O Hf Hf O O O O Hf O O O Hf O Hf O O O Hf Hf Hf O Hf O Hf O Hf Hf Hf Hf O O Hf Yb O O O Yb O Hg Hg O Yb O Hg O Hg O O Yb O", "tags": "100000110010011000101101101111001010101110010001001100001110001000001010212211122222122112221212211112211111122111121221112122222222221111221111111111111111111111", "positions_angstrom": [[8.265, 9.829, 9.63], [5.124, 1.172, 6.231], [5.323, 3.706, 8.569], [8.865, 1.651, 5.934], [7.66, 2.62, 6.453], [10.136, 1.412, 6.904], [9.265, 1.632, 10.235], [1.542, 9.584, 10.224], [8.237, 4.099, 6.2], [4.528, 6.225, 8.575], [7.423, 5.922, 10.442], [8.641, 9.618, 8.061], [7.549, 8.554, 5.209], [3.468, 0.99, 11.988], [2.142, 0.18, 12.523], [0.167, 6.698, 8.595], [8.772, 8.165, 7.359], [3.753, 8.69, 9.036], [2.896, 10.004, 9.43], [9.89, 0.076, 7.782], [1.974, 4.941, 12.007], [4.754, 0.785, 12.944], [0.75, 8.021, 7.799], [8.972, 5.554, 10.677], [1.366, 9.403, 11.846], [2.434, 0.303, 8.095], [6.44, 7.059, 11.12], [5.119, 6.451, 11.814], [2.288, 3.708, 11.051], [3.232, 4.222, 9.848], [5.025, 7.752, 8.619], [9.002, 6.321, 5.39], [6.527, 1.528, 10.132], [10.246, 2.674, 7.932], [7.923, 0.691, 10.506], [6.013, 2.256, 8.766], [10.34, 9.191, 12.307], [3.163, 4.462, 7.172], [10.076, 2.861, 9.557], [6.045, 9.223, 14.322], [2.598, 8.344, 16.501], [3.552, 1.296, 5.851], [1.809, 5.321, 6.869], [0.578, 7.024, 17.247], [9.44, 5.14, 6.419], [1.423, 5.681, 8.422], [2.34, 0.419, 6.485], [5.367, 0.245, 14.377], [8.935, 7.883, 5.75], [7.305, 10.165, 7.336], [2.083, 7.988, 12.241], [7.892, 0.396, 12.06], [4.047, 4.688, 8.564], [1.264, 8.144, 6.25], [5.156, 1.198, 7.869], [0.493, 4.634, 6.149], [6.086, 7.978, 9.811], [2.026, 2.962, 17.164], [9.245, 4.184, 9.878], [9.471, 5.82, 7.896], [0.996, 1.225, 6.079], [10.416, 8.448, 5.346], [8.853, 1.178, 18.427], [2.024, 6.709, 6.003], [6.22, 2.295, 5.741], [6.49, 9.203, 6.288], [7.465, 2.416, 8.057], [5.609, 8.139, 7.144], [10.077, 6.754, 10.119], [2.268, 9.375, 5.962], [0.983, 2.945, 10.375], [5.518, 10.246, 5.553], [4.338, 4.982, 23.741], [2.934, 6.838, 18.868], [6.822, 10.23, 21.973], [8.297, 3.231, 23.36], [1.756, 8.375, 18.469], [5.111, 5.12, 17.828], [4.139, 10.447, 15.386], [1.572, 3.227, 21.974], [4.34, 8.479, 23.737], [6.819, 3.232, 21.978], [9.545, 3.239, 21.773], [4.34, 1.48, 23.738], [3.929, 6.776, 14.862], [5.707, 4.982, 22.268], [4.298, 10.233, 21.781], [3.24, 2.688, 18.218], [1.337, 6.319, 14.36], [1.572, 6.727, 21.977], [1.898, 1.475, 23.788], [9.592, 1.483, 23.726], [8.456, 4.302, 18.519], [0.459, 4.978, 22.259], [7.972, 9.67, 16.694], [7.152, 8.482, 23.789], [1.897, 4.975, 23.789], [9.967, 10.264, 15.05], [5.482, 8.502, 20.061], [5.374, 1.602, 20.113], [9.88, 3.246, 19.476], [0.462, 8.477, 22.257], [4.294, 6.733, 21.782], [0.215, 1.478, 20.211], [6.923, 6.579, 18.999], [8.34, 8.902, 19.515], [4.937, 3.282, 18.995], [9.301, 5.438, 12.232], [4.432, 8.505, 15.765], [0.462, 1.477, 22.256], [7.153, 1.48, 23.788], [0.514, 8.59, 20.081], [0.223, 9.836, 17.754], [9.786, 10.246, 19.608], [7.248, 1.181, 16.975], [1.898, 8.479, 23.788], [2.93, 9.922, 18.891], [6.821, 6.73, 21.978], [1.575, 10.228, 21.971], [2.137, 6.313, 16.099], [7.114, 4.927, 15.303], [5.191, 7.835, 17.441], [9.591, 4.983, 23.734], [7.095, 5.221, 17.401], [9.592, 8.479, 23.729], [8.298, 6.729, 23.361], [4.292, 3.236, 21.783], [9.545, 6.732, 21.772], [7.15, 4.98, 23.791], [3.043, 3.226, 23.367], [8.299, 10.229, 23.358], [5.71, 1.48, 22.266], [9.548, 10.231, 21.772], [3.045, 10.227, 23.364], [0.568, 2.916, 17.925], [7.022, 8.519, 18.088], [6.357, 2.861, 17.669], [4.831, 6.584, 19.356], [3.044, 6.727, 23.367], [5.71, 8.481, 22.266], [4.652, 10.289, 19.618], [0.224, 4.907, 20.122], [5.308, 4.842, 20.237], [10.415, 1.003, 16.543], [0.077, 6.998, 12.852], [3.098, 2.564, 11.89], [3.745, 0.441, 10.464], [2.278, 4.397, 16.482], [3.283, 6.396, 12.849], [5.966, 10.401, 18.083], [8.364, 3.452, 14.369], [9.194, 6.521, 19.564], [9.21, 7.682, 14.297], [9.65, 8.321, 16.247], [7.334, 7.809, 12.277], [7.173, 6.432, 13.9], [8.006, 7.053, 16.884], [9.882, 2.155, 12.727], [1.69, 1.777, 16.089], [8.839, 2.13, 16.091], [8.387, 9.552, 13.583], [6.518, 1.198, 15.009]]}, "structure_after_r2SCAN": {"cell_angstrom": [10.5, 10.5, 29.0], "elements": "O Si O O Si Si O O O O O Si O Si O Si O O Si O O O O Si Si O Si O Si O Si O O O Si Si O O Si O O O Si O Si O Si Si Si O O O Si Si O O O Si O O O O O O O Si O O O O O O O O O Hf Hf O O O O O O O O Hf O O O O O O O Hf O O O O O O Hf Hf O O O O Hf O Hf Hf O O O Hf Hf O O O O Hf O O O Hf O Hf O O O Hf Hf Hf O Hf O Hf O Hf Hf Hf Hf O O Hf Yb O O O Yb O Hg Hg O Yb O Hg O Hg O O Yb O", "tags": "100000110010011000101101101111001010101110010001001100001110001000001010212211122222122112221212211112211111122111121221112122222222221111221111111111111111111111", "positions_angstrom": [[8.263, 9.794, 9.637], [5.124, 1.172, 6.231], [5.323, 3.706, 8.569], [8.865, 1.651, 5.934], [7.66, 2.62, 6.453], [10.136, 1.412, 6.904], [9.277, 1.59, 10.24], [1.553, 9.526, 10.181], [8.237, 4.099, 6.2], [4.528, 6.225, 8.575], [7.449, 5.954, 10.495], [8.641, 9.618, 8.061], [7.549, 8.554, 5.209], [3.378, 1.09, 11.961], [1.959, 0.321, 12.441], [0.167, 6.698, 8.595], [8.772, 8.165, 7.359], [3.753, 8.69, 9.036], [2.903, 10.002, 9.41], [9.89, 0.076, 7.782], [1.875, 5.069, 11.911], [4.628, 0.814, 12.948], [0.75, 8.021, 7.799], [8.978, 5.496, 10.678], [1.361, 9.388, 11.787], [2.434, 0.303, 8.095], [6.422, 7.059, 11.138], [5.106, 6.444, 11.824], [2.231, 3.785, 11.012], [3.237, 4.269, 9.859], [5.025, 7.752, 8.619], [9.002, 6.321, 5.39], [6.536, 1.49, 10.123], [10.246, 2.674, 7.932], [7.944, 0.666, 10.512], [6.013, 2.256, 8.766], [10.34, 9.209, 12.272], [3.163, 4.462, 7.172], [10.061, 2.825, 9.563], [5.934, 9.269, 14.279], [2.594, 8.42, 16.422], [3.552, 1.296, 5.851], [1.809, 5.321, 6.869], [0.688, 7.035, 17.334], [9.44, 5.14, 6.419], [1.423, 5.681, 8.422], [2.34, 0.419, 6.485], [5.3, 0.327, 14.372], [8.935, 7.883, 5.75], [7.305, 10.165, 7.336], [2.148, 8.05, 12.292], [7.905, 0.324, 12.078], [4.047, 4.688, 8.564], [1.264, 8.144, 6.25], [5.156, 1.198, 7.869], [0.493, 4.634, 6.149], [6.065, 7.981, 9.842], [2.219, 3.0, 17.129], [9.211, 4.151, 9.857], [9.471, 5.82, 7.896], [0.996, 1.225, 6.079], [10.416, 8.448, 5.346], [9.056, 1.2, 18.182], [2.024, 6.709, 6.003], [6.22, 2.295, 5.741], [6.49, 9.203, 6.288], [7.465, 2.416, 8.057], [5.609, 8.139, 7.144], [10.092, 6.7, 10.154], [2.268, 9.375, 5.962], [0.996, 2.965, 10.318], [5.518, 10.246, 5.553], [4.516, 5.084, 23.616], [3.092, 6.901, 18.719], [7.001, 10.333, 21.848], [8.476, 3.334, 23.235], [1.943, 8.48, 18.421], [5.26, 5.143, 17.773], [4.112, 10.528, 15.413], [1.751, 3.33, 21.849], [4.518, 8.582, 23.612], [6.998, 3.335, 21.853], [9.723, 3.342, 21.648], [4.519, 1.583, 23.613], [3.986, 6.84, 14.907], [5.886, 5.084, 22.143], [4.476, 10.336, 21.656], [3.448, 2.679, 18.144], [1.356, 6.411, 14.437], [1.751, 6.83, 21.852], [2.076, 1.578, 23.663], [9.771, 1.586, 23.601], [8.669, 4.353, 18.51], [0.637, 5.081, 22.134], [8.092, 9.666, 16.441], [7.33, 8.585, 23.664], [2.076, 5.078, 23.664], [10.157, 10.382, 14.978], [5.682, 8.58, 19.943], [5.568, 1.685, 20.032], [10.079, 3.372, 19.461], [0.64, 8.58, 22.132], [4.472, 6.836, 21.657], [0.327, 1.544, 20.103], [7.037, 6.615, 18.882], [8.571, 8.899, 19.303], [5.096, 3.362, 18.964], [9.307, 5.327, 12.261], [4.438, 8.588, 15.758], [0.641, 1.58, 22.132], [7.331, 1.583, 23.663], [0.704, 8.735, 20.004], [0.396, 9.889, 17.67], [9.936, 10.309, 19.532], [7.355, 1.22, 16.891], [2.076, 8.582, 23.663], [3.19, 9.94, 18.81], [7.0, 6.833, 21.853], [1.753, 10.331, 21.846], [2.224, 6.367, 16.142], [7.353, 4.848, 15.307], [5.308, 7.903, 17.359], [9.769, 5.086, 23.609], [7.269, 5.181, 17.387], [9.771, 8.582, 23.604], [8.477, 6.832, 23.236], [4.471, 3.339, 21.658], [9.724, 6.834, 21.647], [7.329, 5.083, 23.666], [3.222, 3.329, 23.242], [8.477, 10.332, 23.233], [5.888, 1.583, 22.141], [9.727, 10.334, 21.647], [3.223, 10.33, 23.239], [0.752, 2.906, 17.889], [7.172, 8.535, 17.975], [6.572, 2.9, 17.709], [4.975, 6.668, 19.274], [3.223, 6.83, 23.242], [5.889, 8.584, 22.141], [4.875, 10.382, 19.554], [0.511, 4.967, 20.028], [5.466, 4.937, 20.15], [10.604, 1.124, 16.594], [0.132, 6.962, 12.821], [3.06, 2.669, 11.888], [3.685, 0.471, 10.479], [2.418, 4.465, 16.502], [3.287, 6.382, 12.916], [6.218, 10.453, 18.021], [8.675, 3.406, 14.169], [9.494, 6.615, 19.398], [9.279, 7.743, 14.226], [9.854, 8.275, 16.183], [7.286, 7.805, 12.345], [7.26, 6.396, 13.977], [8.194, 7.053, 16.849], [10.238, 1.195, 13.12], [1.847, 1.853, 16.012], [8.99, 2.207, 15.93], [8.132, 9.493, 13.669], [6.536, 1.173, 15.005]]}, "run_times": ["melt and quench of 2 cells with the learned potential PET-MAD, 64 runs (162 atoms): 2,066 to 5,110 s each on 4 vCPUs (AMD EPYC, Intel Xeon).", "r²SCAN relaxation in VASP, 114 runs (162 atoms): 1,235 to 19,064 s each on 16 vCPUs (AMD EPYC, Intel Xeon).", "HSE06 single point in VASP, 3 runs (162 atoms): 1,603 to 1,974 s each on 16 vCPUs (AMD EPYC)."]}